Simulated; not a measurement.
{"formula": "Cu2CoSnS4", "space_group": "I-42m", "property": "the gap and the moments in a hybrid functional", "method": {"name": "a hybrid functional, starting from the crystal as relaxed in r²SCAN", "program": "dft", "settings": {"hybrid": "B3LYP"}, "run_in": "B3LYP", "as_run": ["The DFT code calculated the crystal as relaxed in r²SCAN, with no atom moved and in its magnetic order, in B3LYP, which has 20% exact exchange at every range, with parameters fitted to molecules."], "in_general": "Bands and any moments are made self-consistent in the hybrid from the ground state's magnetic order, with atoms held and without spin–orbit coupling. The less a crystal screens, the more exact exchange it needs. In our tests against 125 nonmagnetic solids' measured gaps, HSE06 was mostly nearer where PBE0 gave under 5 eV, which averaged 0.5 too wide. PBE0 was nearer above. Beyond 6.5 eV both fell short. The DFT code gives the levels and the moments, and our own scripts find the band edges among them."}, "notes": ["The DFT code calculated the crystal as relaxed in r²SCAN, with no atom moved and in its magnetic order, in B3LYP, which has 20% exact exchange at every range, with parameters fitted to molecules."], "structure": {"cell": {"a": 5.382, "c": 10.712}, "sites": [["Cu", "4d", 0, 0.5, 0.25], ["Co", "2a", 0, 0, 0], ["Sn", "2b", 0, 0, 0.5], ["S", "8i", 0.2369, 0.2369, 0.1315]], "relaxed_in": "r²SCAN", "starting_structure": "a measured one from the Crystallography Open Database"}, "values": {"band_gap_by_B3LYP_in_eV": 1.82}, "notes_on_the_results": {"notes": ["Band gap (B3LYP): 1.82 eV, indirect. The least direct gap is 1.90 eV. That is in the zone of the magnetic cell, which is twice as large as the crystal's primitive cell and folds its bands. r²SCAN's own gap is 0.69 eV, and its least direct gap is 0.78 eV.", "Moments in B3LYP: Co 2.38 (2.25 before) μB, with a net moment of 0.00 μB per formula unit."]}, "run_times": {"this_calculation": ["B3LYP single point (16 atoms, 24 k-points, spin-polarised): 47 s on 16 vCPUs (Intel Xeon).", "B3LYP single point with band energies (16 atoms, 24 k-points, bands at 8 k-points, spin-polarised): 1.7 min on 16 vCPUs (AMD EPYC).", "Together these used 39 vCPU-minutes."]}}